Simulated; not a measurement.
{"formula": "Ba2SrCo2O6", "space_group": "R-3m", "property": "refractive index and optical absorption", "method": {"name": "r²SCAN+U by independent particles, moved to HSE06's gap, without excitons, local fields, phonons or spin–orbit coupling", "program": "dft", "known_error": "We have no test on magnets, and in our tests on 54 other crystals with direct gaps over 1.2 eV, it missed the refractive index measured below the gap by 3% on average."}, "notes": ["In a magnet one shift for all transitions is crude, and those within an ion's own shell, which colour many such crystals, are missing.", "The onsets share the error of HSE06's gap. In our tests on 44 magnetic insulators of 3d metals, HSE06 missed the measured gap, mostly an edge of absorption, by 0.7 eV on average, and was usually too wide.", "The remaining notes are on the crystal's structure and ground state.", "In our tests on oxides, the gap in r²SCAN with a U missed measured ones by 0.5 eV on average, and was about as often too wide as too narrow.", "r²SCAN+U can choose the wrong magnetic order, or give one to a crystal that really has none."], "caution": "Some of these results are doubtful; see the notes after them.", "structure": {"cell": {"a": 6.043, "c": 18.739}, "sites": [["Ba", "6c", 0, 0, 0.205], ["Sr", "3a", 0, 0, 0], ["Co", "6c", 0, 0, 0.4224], ["O", "18h", 0.1652, 0.8348, 0.0937]], "relaxed_in": "r²SCAN+U (U = 2.3 eV on Co)", "starting_structure": "a calculated one from the Alexandria database"}, "values": {"refractive_index_at_long_wavelengths": 1.91, "electronic_permittivity": 3.66, "refractive_index_at_589_nm": 1.97, "refractive_index_at_589_nm_by_polarisation": {"across c": 2.05, "along c": 1.81}, "birefringence_at_long_wavelengths": 0.204, "birefringence_at_589_nm": 0.249, "abbe_number": 20, "onset_of_direct_absorption_at_1_per_μm_eV": 3.67, "onset_above_band_gap_eV": 0.07, "onset_of_direct_absorption_at_10_per_μm_eV": 4.04, "direct_absorption_at_589_nm_per_μm": 0, "efficiency_of_an_ideal_solar_cell_0.5_μm_thick_by_direct_absorption_percent": 0.6}, "ground_state": {"method": "r²SCAN+U", "program": "dft", "energy_above_hull_meV_per_atom": 80, "magnetic_order": "antiferromagnetic"}, "notes_on_the_results": {"notes": ["Every transition is moved up by 1.27 eV, which makes the least direct gap 3.60 eV, as in HSE06. That is also its band gap.", "The transition across r²SCAN+U's least direct gap is forbidden or nearly so: its Kane energy 2|p|²/m is under 0.01 eV. The first transition at that point whose mean Kane energy is 1 eV or more lies 2.04 eV higher.", "Some polarisation reaches 1 per μm at 3.64 eV, and at 3.84 eV all of them do, a spread of 0.20 eV. By axis, it is first reached at 3.66 eV across c and 3.83 eV along c.", "Up to 11 eV, the mean ε₂, smoothed by 0.1 eV, has 5 peaks, of which the lowest in energy and the most prominent are 1.7 at 4.2 eV, 3.7 at 5.0 eV, 4.3 at 5.6 eV and 4.2 at 8.0 eV.", "The order of its spins splits polarisations that the given structure makes alike, so the spread of the onsets is unsure, and the birefringence may owe something to that order."]}, "run_times": {"this_property": ["HSE06 single point with band energies (22 atoms, 18 k-points, bands at 9 k-points, spin-polarised): 91 s on 16 vCPUs (AMD EPYC).", "r²SCAN+U single point with independent-particle optics (22 atoms, 100 k-points, 229 bands, k·p interpolation between the k-points, spin-polarised): 2.0 min on 16 vCPUs (AMD EPYC).", "r²SCAN+U single point with independent-particle optics (22 atoms, 100 k-points, 1 k-point for the optics, 84 empty bands, spin-polarised): 82 s on 16 vCPUs (AMD EPYC).", "Together these used 78 vCPU-minutes."]}}